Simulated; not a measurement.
{"title": "Selective deposition: binding and first reactions of HfCl₄ [hafnium tetrachloride] on β-Si₃N₄(0001) with 6.0 OH and 6.0 NH per nm²", "notation": "A star marks what is bound to the surface.", "series": [{"series": "Selective deposition: HfCl₄ [hafnium tetrachloride] on each surface", "what_changes": "the surface"}, {"series": "Selective deposition: each precursor on β-Si₃N₄(0001) with 6.0 OH and 6.0 NH per nm²", "what_changes": "the precursor"}], "method": {"slab": "The slab was cut from the bulk crystal, with five atomic planes. Its lowest layers are held at the bulk's places, and their cut bonds are capped with H. Its top was annealed with the learned potential PET-MAD-S 1.6, and r²SCAN+rVV10 then chose among several forms. For this record DFT relaxed all but the 60 held atoms of the slab's 150 (Si₄₅N₆₀H₃₆O₉), in a periodic cell of 13.16 by 13.16 Å at 120° (1.50 nm²) that is 27.5 Å high.", "dft": "Plane-wave PAW DFT, with a cutoff of 540 eV (around which the plane waves fade out), the Γ point alone, Gaussian smearing of 0.01 eV and a dipole correction. Each gas is one molecule in a box, at the same cutoff. Structures were converged on r²SCAN+rVV10's own forces, to 0.03 eV/Å unless a doubt says otherwise, by our optimiser, in which a learned potential only chooses the next point. Each energy is then a single point with a search for lower electronic states, magnetic ones included. The values in HSE06-D3(BJ), optB88-vdW, rev-vdW-DF2 and ωB97M-V are such single points on r²SCAN+rVV10's structures, and not those methods' own minima or saddles.", "search_for_poses": "Poses of the whole molecule were proposed by the learned potential PET-MAD-S 1.6.0 and another learned potential, from 208 starts and by brief heating. DFT relaxed 7 of the lowest. The bound state is the lowest that stayed whole, of those and of the reactions' own starts, and a lower one may exist.", "search_for_reactions": "The sorts of reaction were chosen by rule, from the molecule's groups and the face's sites. Each was searched with the potential PET-MAD (PET-MAD-S 1.6, learned from r²SCAN without spin), with D3(BJ) added, from many docked starts at a few sites of each kind and from the lowest poses, by climbing from half-made bonds and by driving them. A second search with a learned potential proposed further paths. DFT followed the likeliest paths of the likeliest sorts, going by their tops and by how firmly their products are held. A product is its own path's, and a lower one may lie at another site. A saddle has a negative curvature in DFT, and was followed down on both sides. No barrier was searched for between the gas, the bound state and a path's own start. A lower path, or another reaction altogether, may exist.", "warnings": "The optimiser's points go through the program's interface for dynamics, which can warn of a trajectory's energy whenever the search jumps to an unrelated structure. A real change of electronic state at a given structure shows against its single point, and is then listed as a doubt.", "states": "All of these are r²SCAN+rVV10's, unless a key names another method. An atom's number is its place in the cell, and a bonded neighbour is any atom within about 1.3 times the sum of the covalent radii, which at a saddle can be a mere contact. Energies count from the surface before the step, with any arriving gas far away. An imaginary wavenumber is from DFT's curvature along a direction that the optimiser's model gave, so its size is a lower limit. A slab's gap and edges are those of the whole thin slab at its k-points, surface states and underside included, so they aren't the material's own. Where a molecule has no bound empty level, its LUMO is a state of its box. The dipole is the whole cell's, and is positive where its positive end is on top. Lists of vibrations hold the other atoms still, and so can give a smaller imaginary one. Positions are those of the molecule and the atoms that hold it, with the vacuum along +z."}, "known_errors": ["This method's transition states missed our check against measurements: r²SCAN+rVV10 put 18 of 19, mostly of small molecules on silicon and metals, lower against the gas than experiments do, and was off by 0.38 eV on average (76% of their mean size, or 3.7 decades in a rate at 250 °C), and rev-vdW-DF2 by 0.30 eV (59%). A second check judged r²SCAN+rVV10's mean errors by pass marks that we fixed beforehand. Its measurements are mostly of small molecules, and its desorptions mostly of weakly bound ones, near 200 K. The 55 free-energy barriers to desorption from metals were 22% off, mostly too high, which passes, but is no better than guessing one value for all (rev-vdW-DF2 was 30% off, mostly too low, and misses). Without Au and Ag r²SCAN+rVV10's error is 32%, which would miss. The 31 on bare oxides and graphite were 18% off, which passes (rev-vdW-DF2 was 29% off, and misses). The 20 prefactors of desorption were 1.5 decades off, mostly too high, which only just passes, but is no better than guessing one value for all. The 16 free-energy barriers to a first reaction on metals were 26% off, mostly too low, which misses (rev-vdW-DF2 was 26% off, mostly too low, and misses). The 14 free-energy barriers to a layer's decomposition on metals were 51% off, mostly too high, which misses, and is no better than guessing one value for all (rev-vdW-DF2 was 50% off, and misses). The worst was four times too high, in a perfect layer that left its fragments no free site, and 3 more layers gave no value. The 10 chances that a precursor reacts at a collision were 4.2 decades off, too high in 8, which misses, and is no better than guessing one value for all (rev-vdW-DF2 was 4.0 decades off, too high in 8, and misses). About half of those references are our estimates from the dose that saturates a face, whereas the calculation is for its best site. The 12 chances that H₂ or CH₄ reacts at a collision with a metal were 1.6 decades off, too high in 12, which passes (rev-vdW-DF2 was 1.0 decades off, too high in 10, and passes). The 43 full layers' densities were 27% off, which misses. On metals the outcome was right for 42 of 43 molecules that react on heating, and 18 of 27 that leave whole, which misses. Another 5 of its slowest cases hadn't ended. No rate was checked for a precursor of Mo, Ru or Hf, on a native oxide, or for any precursor on a layer.", "In r²SCAN+rVV10, 39 bound states moved by 0.02 eV on average (1% of the binding), and by 0.2 eV at most. The tops of 34 fastest reactions moved by 0.11 eV (11% of the barrier): four were lower by 0.1 to 0.5 eV, and three were higher, the worst by 0.8 and 1.2 eV. Once a slower reaction's top fell by 0.5 eV, which made it the fastest. Both searches share their potentials and their rules for sites, so they can miss the same path.", "Outside the rates, energies are electronic ones, extrapolated to no smearing, with no zero-point, thermal or entropy terms and no spin–orbit coupling. They hold for this slab and coverage, and the slab's size wasn't varied for this case.", "The face is one ideal slab, without steps, defects or impurities other than any that its description names, and it carries one such molecule in each cell.", "These are calculated steps on ideal slabs, and no forecast of whether or where a film grows, even where the methods agree. A rule that we built on such steps called 22 of 50 published cases of selective deposition rightly (44%), where always saying “no selectivity” gets 25.", "The hydroxylated Si₃N₄ slab isn't in its lowest form. The values here count from the slab as it was prepared, unless they say otherwise."], "doubts": ["Some of these results are doubtful; see the notes after them."], "binding": {"value": {"quantity": "adsorption energy, which is negative where it binds. With its sign turned it's the barrier to desorption, if none lies in the way of adsorption", "eV": {"r²SCAN+rVV10": -1.51, "HSE06-D3(BJ)": -1.66, "optB88-vdW": -1.51, "rev-vdW-DF2": -1.25, "ωB97M-V": -1.65}, "agreement": "The slab's 5 methods with dispersion agree on the sign, and span 0.41 eV, or 27% of r²SCAN+rVV10's value."}, "relaxed_poses_above_the_lowest_in_r²SCAN+rVV10_eV": "0.00, 0.05, 0.06, 0.48, 0.51, 1.05, 1.06. These are the relaxations' own energies, before any search for a lower magnetic state.", "held_by": "1 bond between its Hf and the face's O and 4 hydrogen bonds between its Cl and the face's H", "shortest_distances_Å": {"its Hf to the face's O": 1.94, "its Cl to the face's H": 2.16}, "its_most_stretched_bond": "Hf–Cl, by 8%", "states": {"the surface alone": {"bonded_neighbours_Å": {"Si85": "O133 1.63, N99 1.72, N94 1.72, N79 1.74", "O133": "H136 0.97, Si85 1.63"}, "bader_charges_e": {"Si85": 3.25, "O133": -1.46}, "gap_eV": {"r²SCAN+rVV10": 4.69, "HSE06-D3(BJ)": 5.07}, "band_edges_from_the_vacuum_eV": {"r²SCAN+rVV10": {"highest_filled": -6.61, "lowest_empty": -1.92}, "HSE06-D3(BJ)": {"highest_filled": -7.25, "lowest_empty": -2.17}}, "dipole_e_Å": -1.2}, "the free molecule": {"bonded_neighbours_Å": {"Hf151": "Cl155 2.30, Cl152 2.30, Cl154 2.30, Cl153 2.30"}, "bader_charges_e": {"Hf151": 2.39}, "homo_lumo_gap_eV": {"r²SCAN+rVV10": 5.88, "HSE06-D3(BJ)": 6.82}}, "the bound molecule": {"bonded_neighbours_Å": {"Si85": "O133 1.64, N99 1.69, N94 1.71, N79 1.73", "O133": "Si85 1.64, Hf151 1.94", "Hf151": "O133 1.94, Cl154 2.34, Cl152 2.38, Cl153 2.44, Cl155 2.49"}, "bader_charges_e": {"Si85": 3.25, "O133": -1.49, "Hf151": 2.52, "sum over the atoms from the gas": -0.16}, "gap_eV": {"r²SCAN+rVV10": 3.81, "HSE06-D3(BJ)": 4.79}, "dipole_e_Å": -1.34}}, "vibrations": {"method": "r²SCAN+rVV10, harmonic, with imaginary wavenumbers written as negative", "moving_atoms": "H3Cl4HfNO", "zero_point_energy_less_the_reactants_eV": 0.04, "wavenumbers_per_cm": [3469, 3276, 3213, 1592, 1193, 1105, 895, 864, 706, 633, 534, 487, 425, 365, 337, 322, 307, 289, 263, 169, 158, 143, 133, 104, 88, 75, 62, 50, 38, 31]}, "positions_Å": "N79 1.97 1.37 11.55; Si85 1.55 2.24 12.99; N94 2.21 3.80 13.14; N99 -0.13 2.36 12.93; O133 2.05 1.35 14.28; Hf151 2.03 1.36 16.21; Cl152 0.79 3.24 16.99; Cl153 4.11 2.63 16.36; Cl154 3.11 -0.55 17.05; Cl155 -0.08 0.05 16.17"}, "reactions": [{"sort": "exchange of its Cl with the face's O–H", "equation": "O–H* + HfCl₄ → O–HfCl₃* + HCl", "reacting_bonds": {"where_the_path's_search_began": "at an OH bonded to one Si, with that group's own hydrogen, from a start that also touches an OH bonded to one Si", "bonds_to_form": ["H144–Cl153", "Hf151–O141"], "bonds_to_break": ["O141–H144"], "pairs_that_the_search_drew_together": ["Hf151–O135"], "bonds_free_to_break_or_stay": ["Hf151–Cl153"]}, "outcome": "Two saddles were found on the path. Another proposed path has a saddle 0.22 eV lower in r²SCAN+rVV10, but was passed over, as its product was poorer or its other stages higher or not found. The product has a lower form, which a learned potential found and DFT relaxed, and the way to it wasn't calculated.", "doubts": ["Some of these results are doubtful; see the notes after them."], "values": [{"quantity": "barrier, from the bound molecule to the highest saddle", "eV": {"r²SCAN+rVV10": 1.61, "HSE06-D3(BJ)": 1.68, "optB88-vdW": 1.58, "rev-vdW-DF2": 1.55, "ωB97M-V": 1.64}, "agreement": "The slab's 5 methods with dispersion span 0.13 eV, or 8% of r²SCAN+rVV10's value."}, {"quantity": "energy of the highest saddle, from the reactants apart", "eV": {"r²SCAN+rVV10": 0.1, "HSE06-D3(BJ)": 0.02, "optB88-vdW": 0.07, "rev-vdW-DF2": 0.3, "ωB97M-V": -0.01}, "agreement": "The slab's 5 methods with dispersion lie on both sides of zero, and span 0.31 eV, about a value near zero."}, {"quantity": "reaction energy with all the products on the surface, from the reactants apart", "eV": {"r²SCAN+rVV10": -0.14, "HSE06-D3(BJ)": -0.22, "optB88-vdW": -0.17, "rev-vdW-DF2": 0.08, "ωB97M-V": -0.33}, "agreement": "The slab's 5 methods with dispersion disagree on the sign, and span 0.41 eV, or 293% of r²SCAN+rVV10's value."}, {"quantity": "reaction energy with the by-product in the gas, from the reactants apart", "eV": {"r²SCAN+rVV10": 0.27, "HSE06-D3(BJ)": 0.17, "optB88-vdW": 0.24, "rev-vdW-DF2": 0.43, "ωB97M-V": 0.06}, "agreement": "The slab's 5 methods with dispersion agree on the sign, and span 0.37 eV, or 137% of r²SCAN+rVV10's value."}, {"quantity": "the same, with the product in its settled form", "eV": {"r²SCAN+rVV10": -0.07, "HSE06-D3(BJ)": -0.26, "optB88-vdW": -0.2, "rev-vdW-DF2": -0.03, "ωB97M-V": -0.2}, "agreement": "The slab's 5 methods with dispersion agree on the sign, and span 0.23 eV, about a value near zero."}, {"quantity": "desorption energy of the by-product, which includes the surface's relaxation afterwards, with no barrier searched for", "eV": {"r²SCAN+rVV10": 0.41, "HSE06-D3(BJ)": 0.4, "optB88-vdW": 0.41, "rev-vdW-DF2": 0.35, "ωB97M-V": 0.39}, "agreement": "The slab's 5 methods with dispersion agree on the sign, and span 0.06 eV, or 15% of r²SCAN+rVV10's value."}], "states": [{"state": "the path's start", "is": "a minimum", "energy_eV": -1.03, "lengths_Å": {"H144–Cl153": 3.03, "Hf151–O141": 2.26, "O141–H144": 1.03, "Hf151–O135": 4.93, "Hf151–Cl153": 2.39}, "bonded_neighbours_Å": {"O135": "H138 0.97, Si87 1.63", "O141": "H144 1.03, Si90 1.67, Hf151 2.26", "H144": "O141 1.03", "Hf151": "O141 2.26, Cl152 2.30, Cl155 2.32, Cl154 2.36, Cl153 2.39", "Cl153": "Hf151 2.39"}, "bader_charges_e": {"O135": -1.46, "O141": -1.5, "H144": 0.62, "Hf151": 2.46, "Cl153": -0.66, "sum over the atoms from the gas": -0.02}, "gap_eV": {"r²SCAN+rVV10": 3.82, "HSE06-D3(BJ)": 4.84}, "dipole_e_Å": -1.48}, {"state": "saddle 1", "is": "a saddle", "energy_eV": 0.1, "lengths_Å": {"H144–Cl153": 1.93, "Hf151–O141": 2.29, "O141–H144": 1.01, "Hf151–O135": 2.53, "Hf151–Cl153": 2.99}, "angles_deg": {"O141–H144–Cl153": 139, "Hf151–Cl153–H144": 60, "H144–O141–Hf151": 98, "Cl153–Hf151–O141": 62}, "imaginary_wavenumber_per_cm": 53, "bonded_neighbours_Å": {"O135": "H138 0.97, Si87 1.67, Hf151 2.53", "O141": "H144 1.01, Si90 1.68, Hf151 2.29", "H144": "O141 1.01", "Hf151": "O141 2.29, O135 2.53, Cl155 2.31, Cl152 2.32, Cl154 2.33, Cl153 2.99", "Cl153": "Hf151 2.99"}, "bader_charges_e": {"O135": -1.47, "O141": -1.49, "H144": 0.63, "Hf151": 2.48, "Cl153": -0.72}, "gap_eV": {"r²SCAN+rVV10": 3.47, "HSE06-D3(BJ)": 4.48}, "dipole_e_Å": -1.6}, {"state": "intermediate 1", "is": "a minimum", "energy_eV": -0.51, "lengths_Å": {"H144–Cl153": 1.83, "Hf151–O141": 2.36, "O141–H144": 1.05, "Hf151–O135": 2.45, "Hf151–Cl153": 4.41}, "other_bonds_since_the_reactants": "N96–Hf151 and O147–Hf151 formed"}, {"state": "saddle 2", "is": "a saddle", "energy_eV": -0.11, "lengths_Å": {"H144–Cl153": 1.3, "Hf151–O141": 2.09, "O141–H144": 2.47, "Hf151–O135": 2.63, "Hf151–Cl153": 4.72}, "angles_deg": {"O141–H144–Cl153": 147, "Hf151–Cl153–H144": 4, "H144–O141–Hf151": 97, "Cl153–Hf151–O141": 47}, "imaginary_wavenumber_per_cm": 198, "bonded_neighbours_Å": {"O135": "H138 0.96, Si87 1.66, Hf151 2.63", "O141": "Si90 1.62, Hf151 2.09", "H144": "Cl153 1.30", "Hf151": "O141 2.09, O147 2.54, O135 2.63, Cl155 2.35, Cl152 2.36, Cl154 2.46, N96 2.40", "Cl153": "H144 1.30"}, "bader_charges_e": {"O135": -1.46, "O141": -1.52, "H144": 0.36, "Hf151": 2.54, "Cl153": -0.34}, "gap_eV": {"r²SCAN+rVV10": 3.83, "HSE06-D3(BJ)": 4.85}, "dipole_e_Å": -1.4, "other_bonds_since_the_reactants": "N96–Hf151 and O147–Hf151 formed"}, {"state": "the path's end", "is": "a minimum", "energy_eV": -0.14, "lengths_Å": {"H144–Cl153": 1.32, "Hf151–O141": 2.07, "O141–H144": 3.11, "Hf151–O135": 2.68, "Hf151–Cl153": 4.93}, "bonded_neighbours_Å": {"O135": "H138 0.96, Si87 1.65, Hf151 2.68", "O141": "Si90 1.62, Hf151 2.07", "H144": "Cl153 1.32", "Hf151": "O141 2.07, O147 2.55, O135 2.68, Cl155 2.35, Cl152 2.38, Cl154 2.45, N96 2.40", "Cl153": "H144 1.32"}, "bader_charges_e": {"O135": -1.46, "O141": -1.51, "H144": 0.37, "Hf151": 2.54, "Cl153": -0.38}, "gap_eV": {"r²SCAN+rVV10": 3.76, "HSE06-D3(BJ)": 4.77}, "dipole_e_Å": -1.38, "other_bonds_since_the_reactants": "N96–Hf151 and O147–Hf151 formed"}, {"state": "the surface after the step", "is": "a minimum", "lengths_Å": {"Hf151–O141": 2.02, "Hf151–O135": 3.29}, "bonded_neighbours_Å": {"O135": "H138 0.97, Si87 1.63", "O141": "Si90 1.62, Hf151 2.02", "Hf151": "O141 2.02, O147 2.66, Cl152 2.33, Cl155 2.33, Cl154 2.46, N96 2.45"}, "bader_charges_e": {"O135": -1.48, "O141": -1.49, "Hf151": 2.5}, "gap_eV": {"r²SCAN+rVV10": 3.93, "HSE06-D3(BJ)": 4.93}, "band_edges_from_the_vacuum_eV": {"r²SCAN+rVV10": {"highest_filled": -6.69, "lowest_empty": -2.76}, "HSE06-D3(BJ)": {"highest_filled": -7.33, "lowest_empty": -2.4}}, "dipole_e_Å": -1.28, "other_bonds_since_the_reactants": "N96–Hf151 and O147–Hf151 formed"}, {"state": "the leaving gas", "is": "a molecule of HCl", "lengths_Å": {"H144–Cl153": 1.28}, "bonded_neighbours_Å": {"H144": "Cl153 1.28", "Cl153": "H144 1.28"}, "bader_charges_e": {"H144": 0.29, "Cl153": -0.29}, "homo_lumo_gap_eV": {"r²SCAN+rVV10": 7.77, "HSE06-D3(BJ)": 8.29}}, {"state": "the settled product", "bonded_neighbours_Å": {"O135": "H138 0.97, Si87 1.63", "O141": "Si90 1.64, Hf151 1.89", "Hf151": "O141 1.89, Cl154 2.31, Cl152 2.32, Cl155 2.33"}, "bader_charges_e": {"O135": -1.47, "O141": -1.46, "Hf151": 2.47}, "gap_eV": {"r²SCAN+rVV10": 3.87, "HSE06-D3(BJ)": 4.84}, "dipole_e_Å": -0.96}], "vibrations_at_its_top": {"method": "r²SCAN+rVV10, harmonic, with imaginary wavenumbers written as negative", "moving_atoms": "H3Cl4HfO2Si", "zero_point_energy_less_the_reactants_eV": -0.02, "wavenumbers_per_cm": [3765, 3187, 2944, 1108, 957, 925, 842, 836, 682, 653, 641, 609, 433, 396, 384, 371, 366, 347, 309, 290, 262, 176, 155, 153, 142, 120, 95, 82, 75, 61, 34, 19, -48]}, "positions_Å": {"saddle 1": "Si87 8.13 6.02 12.99; Si90 10.45 7.81 12.93; O135 8.85 5.40 14.36; H138 8.67 4.49 14.64; O141 10.72 8.45 14.46; H144 11.66 8.41 14.81; Hf151 9.74 7.08 16.01; Cl152 10.38 5.08 16.99; Cl153 12.71 7.32 16.01; Cl154 7.46 6.99 16.51; Cl155 10.05 8.73 17.60", "the surface after the step": "Si87 8.13 5.96 13.02; Si90 10.50 7.85 13.01; N96 8.74 7.59 13.25; O135 8.75 5.11 14.27; H138 8.28 5.19 15.11; O141 10.68 8.63 14.42; O147 6.95 8.96 14.40; Hf151 9.14 8.09 15.61; Cl152 10.58 6.83 16.95; Cl154 7.24 6.71 16.33; Cl155 8.88 10.15 16.67"}, "notes_on_the_results": {"doubts": ["Another proposed path, which might be lower, came to nothing in DFT. It reacted in another way first."]}}, {"sort": "exchange of its Cl with the face's N–H", "equation": "N–H* + HfCl₄ → N–HfCl₃* + HCl", "reacting_bonds": {"where_the_path's_search_began": "at an NH bonded to two Si, with that group's own hydrogen", "bonds_to_form": ["H124–Cl153", "Hf151–N100"], "bonds_to_break": ["N100–H124"], "bonds_free_to_break_or_stay": ["Hf151–Cl153"]}, "outcome": "One saddle was found on the path. The product has a lower form, which DFT relaxed from another start, and the way to it wasn't calculated.", "doubts": ["Some of these results are doubtful; see the notes after them."], "values": [{"quantity": "barrier, from the bound molecule to the highest saddle", "eV": {"r²SCAN+rVV10": 2.62, "HSE06-D3(BJ)": 2.68, "optB88-vdW": 2.63, "rev-vdW-DF2": 2.56, "ωB97M-V": 2.67}, "agreement": "The slab's 5 methods with dispersion span 0.12 eV, or 5% of r²SCAN+rVV10's value."}, {"quantity": "energy of the highest saddle, from the reactants apart", "eV": {"r²SCAN+rVV10": 1.1, "HSE06-D3(BJ)": 1.03, "optB88-vdW": 1.11, "rev-vdW-DF2": 1.31, "ωB97M-V": 1.02}, "agreement": "The slab's 5 methods with dispersion agree on the sign, and span 0.29 eV, or 26% of r²SCAN+rVV10's value."}, {"quantity": "reaction energy with all the products on the surface, from the reactants apart", "eV": {"r²SCAN+rVV10": 0.14, "HSE06-D3(BJ)": 0.01, "optB88-vdW": 0.11, "rev-vdW-DF2": 0.35, "ωB97M-V": 0.0}, "agreement": "The slab's 5 methods with dispersion span 0.35 eV, or 250% of r²SCAN+rVV10's value."}, {"quantity": "reaction energy with the by-product in the gas, from the reactants apart", "eV": {"r²SCAN+rVV10": 0.58, "HSE06-D3(BJ)": 0.44, "optB88-vdW": 0.56, "rev-vdW-DF2": 0.74, "ωB97M-V": 0.32}, "agreement": "The slab's 5 methods with dispersion agree on the sign, and span 0.42 eV, or 72% of r²SCAN+rVV10's value."}, {"quantity": "the same, with the product in its settled form", "eV": {"r²SCAN+rVV10": 0.41, "HSE06-D3(BJ)": 0.25, "optB88-vdW": 0.4, "rev-vdW-DF2": 0.56, "ωB97M-V": 0.26}, "agreement": "The slab's 5 methods with dispersion agree on the sign, and span 0.31 eV, or 76% of r²SCAN+rVV10's value."}, {"quantity": "desorption energy of the by-product, which includes the surface's relaxation afterwards, with no barrier searched for", "eV": {"r²SCAN+rVV10": 0.44, "HSE06-D3(BJ)": 0.43, "optB88-vdW": 0.44, "rev-vdW-DF2": 0.4, "ωB97M-V": 0.32}, "agreement": "The slab's 5 methods with dispersion agree on the sign, and span 0.12 eV, or 27% of r²SCAN+rVV10's value."}], "notes": ["Where two minima follow each other on the path, the saddle between them wasn't located. They can differ in conformation or in bonding."], "states": [{"state": "the saddle", "is": "a saddle", "energy_eV": 1.11, "lengths_Å": {"H124–Cl153": 1.45, "Hf151–N100": 2.26, "N100–H124": 1.57, "Hf151–Cl153": 3.11}, "angles_deg": {"N100–H124–Cl153": 157, "Hf151–Cl153–H124": 55, "H124–N100–Hf151": 82, "Cl153–Hf151–N100": 65}, "imaginary_wavenumber_per_cm": 438, "bonded_neighbours_Å": {"N100": "Si88 1.74, Si64 1.77, Hf151 2.26", "H124": "Cl153 1.45", "Hf151": "O133 2.03, O146 2.47, N100 2.26, Cl152 2.36, Cl154 2.48, Cl155 2.53, Cl153 3.11", "Cl153": "H124 1.45, Hf151 3.11"}, "bader_charges_e": {"N100": -2.16, "H124": 0.4, "Hf151": 2.56, "Cl153": -0.51}, "gap_eV": {"r²SCAN+rVV10": 3.88, "HSE06-D3(BJ)": 4.89}, "dipole_e_Å": -1.44, "other_bonds_since_the_reactants": "N103–H136, O133–Hf151 and O146–Hf151 formed, and O133–H136 parted"}, {"state": "the path's end", "is": "a minimum", "energy_eV": 0.14, "lengths_Å": {"H124–Cl153": 1.37, "Hf151–N100": 2.1, "N100–H124": 4.48, "Hf151–Cl153": 5.27}, "bonded_neighbours_Å": {"N100": "Si88 1.70, Si64 1.71, Hf151 2.10", "H124": "Cl153 1.37", "Hf151": "O133 2.09, O146 2.48, N100 2.10, Cl155 2.37, Cl152 2.41, Cl154 2.58", "Cl153": "H124 1.37"}, "bader_charges_e": {"N100": -2.22, "H124": 0.4, "Hf151": 2.55, "Cl153": -0.47}, "gap_eV": {"r²SCAN+rVV10": 4.17, "HSE06-D3(BJ)": 5.05}, "dipole_e_Å": -1.29, "other_bonds_since_the_reactants": "N103–H136, O133–Hf151 and O146–Hf151 formed, and O133–H136 parted"}, {"state": "the surface after the step", "is": "a minimum", "lengths_Å": {"Hf151–N100": 2.11}, "bonded_neighbours_Å": {"N100": "Si88 1.70, Si64 1.71, Hf151 2.11", "Hf151": "N100 2.11, O133 2.12, O146 2.48, Cl155 2.38, Cl152 2.41, Cl154 2.51"}, "bader_charges_e": {"N100": -2.23, "Hf151": 2.55}, "gap_eV": {"r²SCAN+rVV10": 4.34, "HSE06-D3(BJ)": 5.05}, "band_edges_from_the_vacuum_eV": {"r²SCAN+rVV10": {"highest_filled": -6.69, "lowest_empty": -2.34}, "HSE06-D3(BJ)": {"highest_filled": -7.32, "lowest_empty": -2.27}}, "dipole_e_Å": -1.28, "other_bonds_since_the_reactants": "N103–H136, O133–Hf151 and O146–Hf151 formed, and O133–H136 parted"}, {"state": "the settled product", "bonded_neighbours_Å": {"N100": "Si88 1.70, Si64 1.71, Hf151 2.12", "Hf151": "O133 2.08, O146 2.68, N100 2.12, Cl155 2.34, Cl152 2.39, Cl154 2.55"}, "bader_charges_e": {"N100": -2.23, "Hf151": 2.53}, "gap_eV": {"r²SCAN+rVV10": 4.42, "HSE06-D3(BJ)": 5.06}, "dipole_e_Å": -1.59}], "notes_on_the_results": {"doubts": ["Intermediate 1 lies 1.61 eV above the path's start. No path up to it was converged, so a higher saddle may lie there.", "By the path's start, O133–H136 parted too. The energies include that.", "Another proposed path, which might be lower, came to nothing in DFT. It reacted in another way first."]}}], "rates": {"about": "Rates are by transition-state theory, from each named method's energies on r²SCAN+rVV10's structures, with a value for each temperature. The spread is the range of the methods' logarithms. rev-vdW-DF2 and optB88-vdW are close kin, so their agreement shows little. Gases are ideal, with their translation, rigid rotation, symmetry number and spin. Calculated vibrations are r²SCAN+rVV10's harmonic ones, of the whole molecule and of the surface's light atoms that it engages. A small imaginary one counts as real, and any under 50 cm⁻¹ is raised to that. Estimated vibrations come from a rule of ours, which turns a gas's rigid motions into soft vibrations and is fitted to calculated ones, so their prefactors are only typical ones. On 919 calculated states, most of them outside that fit, it misses the free energy's thermal part by 12% on average (about 13-fold in a rate at 280 °C), and by far more with bulky ligands, so it's shifted to match a like calculated state where there is one. Every site is taken to cover 0.2 nm², to match the calculated one, to ignore its neighbours and to trap each molecule that strikes it while it's empty. Desorption follows from that by detailed balance. “At once” marks a constant over kT/h, about 10¹³ s⁻¹, where this theory fails and no spread is given. A reaction's rate is how fast an unreacted site is converted for good, if that were its only reaction. A product can fall back until its by-product leaves, or until a further step uses it up, which is assumed to take a second. Only the time that a site spends unreacted is counted, so a rate can exceed that step's. The rate includes the wait for a molecule, so it can't exceed the collisions, and methods that all reach that limit may still differ on the barrier. Tunnelling, other conformers and a weakly bound molecule's free gliding are left out, so the spread isn't the whole error. These are single steps on an ideal face, and not rates of growth.", "celsius": [150, 250, 350, 450], "gas_pressure_Pa": 10, "log10_collisions_with_a_site_per_second": [4.2, 4.1, 4.1, 4.0], "the_whole_molecule": {"vibrations": "calculated", "entropy_of_adsorption_J_per_mol_K_at_250_C_and_1_bar": -179, "desorption": {"log10_prefactor_per_second_at_250_C": 17.3, "arrhenius_activation_energy_eV_at_250_C": {"r²SCAN+rVV10": 1.4, "rev-vdW-DF2": 1.14, "optB88-vdW": 1.4, "HSE06-D3(BJ)": 1.54, "ωB97M-V": 1.54}, "log10_rate_constant_per_second": {"r²SCAN+rVV10": [0.6, 3.8, 5.9, 7.5], "rev-vdW-DF2": [3.7, 6.3, 8.0, 9.3], "optB88-vdW": [0.6, 3.8, 6.0, 7.5], "HSE06-D3(BJ)": [-1.1, 2.4, 4.8, 6.5], "ωB97M-V": [-1.1, 2.4, 4.8, 6.5], "spread": [4.8, 3.9, 3.2, 2.8]}}, "log10_share_of_sites_taken_if_it_did_not_react": {"r²SCAN+rVV10": [0.0, -0.2, -1.9, -3.4], "rev-vdW-DF2": [-0.1, -2.2, -4.0, -5.2], "optB88-vdW": [0.0, -0.2, -1.9, -3.4], "HSE06-D3(BJ)": [0.0, 0.0, -0.8, -2.4], "ωB97M-V": [0.0, 0.0, -0.8, -2.5], "spread": [0.1, 2.2, 3.2, 2.8]}}, "reactions": [{"equation": "O–H* + HfCl₄ → O–HfCl₃* + HCl", "vibrations": "calculated", "over_its_transition_state_from_the_bound_molecule": {"log10_prefactor_per_second_at_250_C": 12.3, "arrhenius_activation_energy_eV_at_250_C": {"r²SCAN+rVV10": 1.56, "rev-vdW-DF2": 1.5, "optB88-vdW": 1.53, "HSE06-D3(BJ)": 1.63, "ωB97M-V": 1.59}, "log10_rate_constant_per_second": {"r²SCAN+rVV10": [-6.3, -2.7, -0.3, 1.4], "rev-vdW-DF2": [-5.5, -2.1, 0.2, 1.9], "optB88-vdW": [-5.9, -2.4, -0.1, 1.6], "HSE06-D3(BJ)": [-7.1, -3.4, -0.9, 1.0], "ωB97M-V": [-6.6, -3.0, -0.5, 1.2], "spread": [1.6, 1.3, 1.1, 0.9]}}, "log10_reverse_rate_constant_per_second": {"r²SCAN+rVV10": [7.7, 8.3, 8.8, 9.1], "rev-vdW-DF2": [8.0, 8.6, 9.0, 9.2], "optB88-vdW": [7.7, 8.3, 8.8, 9.1], "HSE06-D3(BJ)": [7.6, 8.2, 8.7, 9.0], "ωB97M-V": [6.8, 7.6, 8.1, 8.5], "spread": [1.2, 1.0, 0.9, 0.7]}, "desorption_of_its_by_product": {"log10_prefactor_per_second_at_250_C": 14.7, "arrhenius_activation_energy_eV_at_250_C": {"r²SCAN+rVV10": 0.33, "rev-vdW-DF2": 0.27, "optB88-vdW": 0.33, "HSE06-D3(BJ)": 0.32, "ωB97M-V": 0.31}, "log10_rate_constant_per_second": {"r²SCAN+rVV10": [10.7, 11.5, 12.0, 12.4], "rev-vdW-DF2": [11.4, 12.1, 12.5, 12.8], "optB88-vdW": [10.7, 11.5, 12.0, 12.4], "HSE06-D3(BJ)": [10.9, 11.6, 12.1, 12.4], "ωB97M-V": [10.9, 11.7, 12.2, 12.5], "spread": [0.7, 0.6, 0.5, 0.4]}}, "log10_chance_that_a_colliding_molecule_reacts_before_it_leaves": {"r²SCAN+rVV10": [-6.8, -6.5, -6.2, -6.0], "rev-vdW-DF2": [-9.2, -8.4, -7.8, -7.4], "optB88-vdW": [-6.5, -6.2, -6.0, -5.8], "HSE06-D3(BJ)": [-6.0, -5.8, -5.6, -5.5], "ωB97M-V": [-5.5, -5.4, -5.3, -5.2], "spread": [3.7, 3.0, 2.5, 2.2]}, "log10_rate_per_site_per_second_if_it_were_the_only_reaction": {"r²SCAN+rVV10": [-6.3, -2.9, -2.2, -2.0], "rev-vdW-DF2": [-5.7, -4.3, -3.8, -3.4], "optB88-vdW": [-5.9, -2.6, -2.0, -1.8], "HSE06-D3(BJ)": [-7.1, -3.4, -1.7, -1.5], "ωB97M-V": [-6.6, -3.0, -1.3, -1.2], "spread": [1.4, 1.7, 2.5, 2.2]}}, {"equation": "N–H* + HfCl₄ → N–HfCl₃* + HCl", "vibrations": "calculated and estimated", "over_its_transition_state_from_the_bound_molecule": {"log10_prefactor_per_second_at_250_C": 12.3, "log10_rate_constant_per_second": {"r²SCAN+rVV10": [-17.6, -11.9, -8.0, -5.2], "rev-vdW-DF2": [-17.0, -11.4, -7.6, -4.8], "optB88-vdW": [-17.7, -12.0, -8.1, -5.2], "HSE06-D3(BJ)": [-18.4, -12.5, -8.5, -5.6], "ωB97M-V": [-18.3, -12.4, -8.5, -5.6], "spread": [1.4, 1.1, 0.9, 0.8]}}, "log10_rate_per_site_per_second_if_it_were_the_only_reaction": {"r²SCAN+rVV10": [-17.6, -12.1, -9.9, -8.6], "rev-vdW-DF2": [-17.1, -13.5, -11.5, -10.0], "optB88-vdW": [-17.7, -12.2, -10.0, -8.7], "HSE06-D3(BJ)": [-18.4, -12.5, -9.3, -8.1], "ωB97M-V": [-18.3, -12.5, -9.3, -8.0], "spread": [1.3, 1.4, 2.2, 2.0]}}]}, "notes_on_the_results": {"doubts": ["The crystal's own narrow channels run straight through the slab, to its held back. Its lowest empty level lies at its back.", "One of the face's protons moved to, or well towards, another atom under the bound molecule. The binding includes that, and no barrier to it was searched for."]}, "run_times": ["placing of the adsorbate's starts, by geometry alone: 3 s on 4 vCPUs (AMD EPYC).", "relaxations with a learned potential, and not DFT, 2 runs (155 atoms): 2 to 27 s each on one shared H100.", "anneals by molecular dynamics, and relaxations with a learned potential, and not DFT, 3 runs (153 to 155 atoms): 36 to 54 s each on one shared H100.", "search for poses with the learned potential PET-MAD-S 1.6.0 and D3 (155 atoms): 1,530 s on 16 vCPUs (AMD EPYC).", "r²SCAN+rVV10 relaxation, with the learned potential PET-MAD choosing the steps, 16 runs (150 to 155 atoms): 41 to 148 s each on 16 vCPUs (AMD EPYC).", "r²SCAN+rVV10 single point, with a search for lower electronic states, 20 runs (150 to 155 atoms): 48 to 120 s each on 16 vCPUs (AMD EPYC).", "r²SCAN+rVV10 relaxation of a molecule in the DFT code, with the learned potential PET-MAD choosing the steps, 3 runs (2 to 5 atoms): 17 to 20 s each on 8 vCPUs (AMD EPYC).", "r²SCAN+rVV10 single point of a molecule in the DFT code, with a search for lower electronic states, 3 runs (2 to 5 atoms): 19 to 35 s each on 8 vCPUs (AMD EPYC).", "search for the step's paths with the learned potential PET-MAD and D3(BJ), 2 runs (155 atoms): 4,351 to 5,953 s each on 16 vCPUs (AMD EPYC).", "first guesses at the step's saddles with the learned potential PET-MAD and D3(BJ), 2 runs (155 atoms): 367 to 407 s each on 16 vCPUs (Intel Xeon).", "searches for saddles and their ends with a learned potential, and not DFT, 5 runs (155 atoms): 18 to 288 s each on one shared H100.", "turning groups about their bonds, with no energies: 2 s on 4 vCPUs (AMD EPYC).", "checks of the proposed structures with the learned potential PET-MAD and D3(BJ) (155 atoms): 304 s on 8 vCPUs (AMD EPYC).", "r²SCAN+rVV10 search for saddles and their ends in the DFT code, with the learned potential PET-MAD choosing the steps, 2 runs (155 atoms): 2,632 to 2,863 s each on 16 vCPUs (AMD EPYC).", "rev-vdW-DF2 single point, with a search for lower electronic states, 4 runs (150 to 155 atoms): 35 to 58 s each on 16 vCPUs (AMD EPYC).", "optB88-vdW single point, with a search for lower electronic states, 4 runs (150 to 155 atoms): 46 to 71 s each on 16 vCPUs (AMD EPYC, Intel Xeon).", "HSE06-D3(BJ) single point, with a search for lower electronic states, 3 runs (150 to 155 atoms): 15 to 21 s each on one H200.", "ωB97M-V single point, with a search for lower electronic states, 3 runs (150 to 155 atoms): 26 to 34 s each on one H200.", "rev-vdW-DF2 single point of a molecule in the DFT code, with a search for lower electronic states, 3 runs (2 to 5 atoms): 15 to 25 s each on 8 vCPUs (AMD EPYC).", "optB88-vdW single point of a molecule in the DFT code, with a search for lower electronic states, 3 runs (2 to 5 atoms): 13 to 25 s each on 8 vCPUs (AMD EPYC).", "HSE06-D3(BJ) single point of a molecule in the DFT code, with a search for lower electronic states, 3 runs (2 to 5 atoms): 12 to 31 s each on 8 vCPUs (AMD EPYC).", "ωB97M-V single point of a molecule in the DFT code, with a search for lower electronic states, 3 runs (2 to 5 atoms): 33 to 54 s each on 8 vCPUs (AMD EPYC).", "rev-vdW-DF2 single points on 5 structures in the DFT code, with a search for lower electronic states (155 atoms): 210 s on 16 vCPUs (AMD EPYC).", "optB88-vdW single points on 5 structures in the DFT code, with a search for lower electronic states (155 atoms): 233 s on 16 vCPUs (AMD EPYC).", "HSE06-D3(BJ) single points on 5 structures in the DFT code, with a search for lower electronic states (155 atoms): 62 s on one H200.", "ωB97M-V single points on 5 structures in the DFT code, with a search for lower electronic states (155 atoms): 170 s on one H200.", "rev-vdW-DF2 single points on 4 structures in the DFT code, with a search for lower electronic states (155 atoms): 218 s on 16 vCPUs (AMD EPYC).", "optB88-vdW single points on 4 structures in the DFT code, with a search for lower electronic states (155 atoms): 174 s on 16 vCPUs (AMD EPYC).", "HSE06-D3(BJ) single points on 4 structures in the DFT code, with a search for lower electronic states (155 atoms): 65 s on one H200.", "ωB97M-V single points on 4 structures in the DFT code, with a search for lower electronic states (155 atoms): 153 s on one H200.", "r²SCAN+rVV10 force constants by finite differences in the DFT code, 9 runs (150 to 155 atoms): 280 to 711 s each on 16 vCPUs (AMD EPYC).", "r²SCAN+rVV10 force constants by finite differences in the DFT code, 2 runs (2 to 5 atoms): 41 to 127 s each on 8 vCPUs (AMD EPYC).", "HSE06-D3(BJ) single point, with a search for lower electronic states (153 atoms): 277 s on 16 vCPUs (Intel Xeon).", "a run of the DFT code that needed more memory (153 atoms): 1,066 s on 16 vCPUs (Intel Xeon).", "ωB97M-V single point, with a search for lower electronic states (153 atoms): 570 s on 32 vCPUs (Intel Xeon)."]}